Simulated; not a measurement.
{"formula": "SrAgBrCl2", "space_group": "P2_1/m", "property": "refractive index and optical absorption", "method": {"name": "r²SCAN+rVV10 by independent particles, moved to HSE06's gap, without excitons, local fields, phonons or spin–orbit coupling", "program": "dft", "known_error": "In our tests on 54 crystals with direct gaps over 1.2 eV, it missed the refractive index measured below the gap by 3% on average, while Abbe numbers were about a quarter too high, and absorption near the edge was often only half the measured."}, "notes": ["The onsets rest on HSE06's gap, which is too narrow in such halides, and leave out excitons, which lower a real edge and so take back part of that error. In our tests on five, that gap lay from 1.5 eV under the measured edge of absorption to 0.3 above it.", "The remaining notes are on the crystal's structure and ground state.", "r²SCAN+rVV10 puts Cu's and Ag's filled d levels too high, so such a compound's gap is typically 1 to 2 eV too narrow, and can close."], "caution": "Some of these results are doubtful; see the notes after them.", "structure": {"cell": {"a": 7.666, "b": 4.609, "c": 8.326, "beta": 90.46}, "sites": [["Ag", "2e", 0.1601, 0.25, 0.4571], ["Sr", "2e", 0.7263, 0.25, 0.0854], ["Br", "2e", 0.1304, 0.25, 0.134], ["Cl", "2e", 0.4744, 0.25, 0.8198], ["Cl", "2e", 0.777, 0.25, 0.437]], "relaxed_in": "r²SCAN+rVV10", "starting_structure": "a calculated one from the Alexandria database"}, "values": {"refractive_index_at_long_wavelengths": 1.77, "electronic_permittivity": 3.13, "refractive_index_at_589_nm": 1.8, "refractive_index_at_589_nm_by_polarisation": {"at 20° from a": 1.76, "at 20° from c": 1.81, "along b": 1.84}, "birefringence_at_long_wavelengths": 0.068, "birefringence_at_589_nm": 0.077, "abbe_number": 34, "onset_of_direct_absorption_at_1_per_μm_eV": 4.32, "onset_above_band_gap_eV": 0.08, "onset_of_direct_absorption_at_10_per_μm_eV": 4.87, "direct_absorption_at_589_nm_per_μm": 0, "efficiency_of_an_ideal_solar_cell_0.5_μm_thick_by_direct_absorption_percent": 0.0}, "ground_state": {"method": "r²SCAN+rVV10", "program": "dft", "energy_above_hull_meV_per_atom": 119, "magnetic_order": "none"}, "notes_on_the_results": {"notes": ["Every transition is moved up by 1.04 eV, which makes the least direct gap 4.28 eV, as in HSE06. The band gap in HSE06 is 4.24 eV, and without phonons nothing is absorbed between the two.", "The transition across r²SCAN+rVV10's least direct gap, at Γ, is weak: its Kane energy 2|p|²/m is 0.55 eV, as a mean over polarisations. The first transition at that point whose mean Kane energy is 1 eV or more lies 0.03 eV higher.", "Some polarisation reaches 1 per μm at 4.30 eV, and at 4.61 eV all of them do, a spread of 0.31 eV. The first polarisation lies at 30° from c and the last at 27° from a, 87° apart.", "Up to 11 eV, the mean ε₂, smoothed by 0.1 eV, has peaks of 0.73 at 4.9 eV, 0.93 at 5.9 eV, 1.9 at 6.7 eV and 5.6 at 9.2 eV.", "Spin–orbit coupling, which is left out, narrows the band gap by 0.06 eV, and may move the onsets by as much."]}, "run_times": {"this_property": ["HSE06 single point with band energies (10 atoms, 24 k-points, bands at 6 k-points): 22 s on 16 vCPUs (Intel Xeon).", "r²SCAN+rVV10 single point with independent-particle optics (10 atoms, 60 k-points, 30-point k-mesh for the optics, 113 bands, k·p interpolation between the k-points): 63 s on 4 vCPUs (Intel Xeon).", "r²SCAN+rVV10 single point with independent-particle optics (10 atoms, 60 k-points, 1 k-point for the optics, 33 empty bands): 29 s on 4 vCPUs (Intel Xeon).", "Together these used 12 vCPU-minutes."]}}